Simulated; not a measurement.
{"formula": "SrCaNi", "space_group": "P2_1/m", "property": "magnetic moments under pressure", "method": {"name": "r²SCAN+rVV10, from cells of slightly less and more volume with the shape and atoms relaxed, at 0 K", "program": "dft", "known_error": "In our tests of r²SCAN on three strongly magnetic metals, the net moment's fall with pressure was within 12% of the measured one in two of them, but three times too small in YFe₂, and in 29 crystals whose d ln m/d ln V was 1 or more, another meta-GGA found no magnetic order in half, and typically differed by a factor of two in the rest."}, "notes": ["Its molecules, chains or layers are only weakly bound to one another, so the modulus, and any slope per GPa, is rough."], "caution": "The crystal's structure or ground state is in some doubt; see the notes after the results.", "structure": {"cell": {"a": 5.901, "b": 4.094, "c": 8.075, "beta": 100.32}, "sites": [["Sr", "2e", 0.205, 0.25, 0.325], ["Ca", "2e", 0.3275, 0.25, 0.851], ["Ni", "2e", 0.9034, 0.25, 0.975]], "relaxed_in": "r²SCAN+rVV10", "starting_structure": "a calculated one from the Alexandria database"}, "values": {"log_moment_slope_with_log_volume": 3.72, "hydrostatic_bulk_modulus_GPa": 20.7}, "ground_state": {"method": "r²SCAN+rVV10", "program": "dft", "energy_above_hull_meV_per_atom": 44, "magnetic_order": "antiferromagnetic"}, "notes_on_the_results": {"notes": ["With 2% less and more volume (steps of 0.02 in ln V), and the shape and atoms relaxed, in the same magnetic order, the pressure changes by +0.44 and −0.39 GPa, which is a bulk modulus of 20.7 GPa. Each 1% of volume changes a by 0.44%, b by 0.22% and c by 0.33%, and the angles too.", "The integral of the spin density's size, which is 0.24 μB per atom, changes by −7.37% when squeezed and by +7.53% when stretched, so d ln m/d ln V is 3.72.", "The remaining notes are on the crystal's structure and ground state.", "Only some starts reach its moments, and DFT often gives such a metal moments that the real one lacks, so this one's may not be real."]}, "run_times": {"this_property": ["r²SCAN+rVV10 relaxation in a fixed cell, 9 runs (12 atoms, 240 k-points, spin-polarised): from 59 s (1 step) to 2.1 min (5 steps) on 16 vCPUs (AMD EPYC), summing to 13 min."]}}